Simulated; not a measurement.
{"formula": "Cd3AsCl3", "space_group": "Pnma", "property": "refractive index and optical absorption", "method": {"name": "r²SCAN+rVV10 by independent particles, moved to HSE06's gap, without excitons, local fields, phonons or spin–orbit coupling", "program": "dft", "known_error": "In our tests on 54 crystals with direct gaps over 1.2 eV, it missed the refractive index measured below the gap by 3% on average, while Abbe numbers were about a quarter too high, and absorption near the edge was often only half the measured."}, "notes": ["The onsets share the error of HSE06's gap. In our tests on 150 semiconductors to which it gave 1 to 4 eV, HSE06 missed the measured gap by 0.3 eV on average, and was up to about 1 eV too narrow in ionic ones.", "The remaining notes are on the crystal's structure and ground state.", "The gap in r²SCAN+rVV10 is typically 20 to 30% too narrow, by our tests."], "values": {"refractive_index_at_long_wavelengths": 2.17, "electronic_permittivity": 4.72, "refractive_index_at_589_nm": 2.3, "refractive_index_at_589_nm_by_polarisation": {"along a": 2.28, "along b": 2.31, "along c": 2.33}, "birefringence_at_long_wavelengths": 0.054, "birefringence_at_589_nm": 0.05, "abbe_number": null, "onset_of_direct_absorption_at_1_per_μm_eV": 2.71, "onset_above_band_gap_eV": 0.24, "onset_of_direct_absorption_at_10_per_μm_eV": 3.62, "direct_absorption_at_589_nm_per_μm": 0, "efficiency_of_an_ideal_solar_cell_0.5_μm_thick_by_direct_absorption_percent": 7.8}, "structure": {"cell": {"a": 13.183, "b": 8.056, "c": 7.042}, "sites": [["Cd", "4a", 0, 0, 0], ["Cd", "4c", 0.0874, 0.25, 0.5066], ["Cd", "4c", 0.26, 0.25, 0.0053], ["As", "4c", 0.0829, 0.25, 0.1496], ["Cl", "4c", 0.4167, 0.25, 0.8009], ["Cl", "8d", 0.1692, 0.0186, 0.7035]], "relaxed_in": "r²SCAN+rVV10", "starting_structure": "a measured one from the Crystallography Open Database"}, "ground_state": {"method": "r²SCAN+rVV10", "program": "dft", "energy_above_hull_meV_per_atom": 11, "magnetic_order": "none"}, "notes_on_the_results": {"notes": ["Every transition is moved up by 0.55 eV, which makes the least direct gap 2.55 eV, as in HSE06. The band gap in HSE06 is 2.46 eV, and without phonons nothing is absorbed between the two.", "The transition across r²SCAN+rVV10's least direct gap, at Γ, is forbidden or nearly so: its Kane energy 2|p|²/m is under 0.01 eV. The first transition at that point whose mean Kane energy is 1 eV or more lies 0.12 eV higher.", "Some polarisation reaches 1 per μm at 2.67 eV, and at 3.13 eV all of them do, a spread of 0.46 eV. By axis, it is first reached at 2.67 eV along a, 2.70 eV along b and 3.13 eV along c.", "Up to 10 eV, the mean ε₂, smoothed by 0.1 eV, has peaks of 6.7 at 4.9 eV, 7.1 at 5.4 eV and 4.7 at 8.0 eV.", "The mean index rises by 0.1345 from 656 to 486 nm, for an Abbe number of 9.7, which doesn't count, since the crystal absorbs at or near those wavelengths.", "Sunlight (AM1.5G) offers 6.7 mA/cm² above the band gap of 2.46 eV, of which a film 500 nm thick on a mirror, with no reflection at its front, absorbs 3.9 by direct transitions. With only the radiative loss of a perfect absorber with that gap, a film's efficiency would be 7.8%."]}, "run_times": {"this_property": ["HSE06 single point with band energies (28 atoms, 18 k-points, bands at 7 k-points): 40 s on 32 vCPUs (AMD EPYC).", "r²SCAN+rVV10 single point with independent-particle optics (28 atoms, 24 k-points, 326 bands, k·p interpolation between the k-points): 3.8 min on 4 vCPUs (AMD EPYC).", "r²SCAN+rVV10 single point with independent-particle optics (28 atoms, 24 k-points, 1 k-point for the optics, 50 empty bands): 31 s on 16 vCPUs (AMD EPYC).", "Together these used 45 vCPU-minutes."]}}